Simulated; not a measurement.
{"formula": "CdSnAs2", "space_group": "I-42d", "property": "sound speeds, the Debye temperature, and rough estimates of the thermal conductivity", "method": {"name": "Christoffel's equation for sound, starting from the crystal as relaxed in LAK", "program": "VASP 6.6.1", "run_in": "LAK", "by_quantity": ["Debye temperature, longitudinal speed of sound, transverse speed of sound: LAK, from the elastic constants"], "in_general": "The elastic constants, from strained cells in the ground state's own method, give the speeds and the Debye temperature. Cahill's model gives the conductivity of a glass, and Slack's formula a rough one for the crystal, with no scattering calculated and the anharmonicity guessed from Poisson's ratio. In our test on 51 measured crystals, with r²SCAN's elastic constants, Slack's was typically off by a factor of 2.6, either way. The ground state's own program gives the stresses. Our own scripts fit the elastic constants to them, and apply the published formulas."}, "values": {"longitudinal_sound_speed_of_a_polycrystal_in_km/s": 4.0, "shear_sound_speed_of_a_polycrystal_in_km/s": 2.23, "Debye_mean_of_the_sound_speeds_in_km/s": 2.47, "highest_sound_speed_in_any_direction_in_km/s": 4.26, "lowest_sound_speed_in_any_direction_in_km/s": 1.8, "acoustic_impedance_of_a_polycrystal_in_MRayl": 21.0, "Debye_temperature_from_the_elastic_constants_in_K": 236, "least_lattice_thermal_conductivity_at_300_K_by_Cahill's_model_in_W/(m_K)": 0.47, "lattice_thermal_conductivity_at_300_K_by_Slack's_formula_in_W/(m_K)": null}, "structure": {"cell": {"a": 6.271, "c": 12.268}, "sites": [["Cd", "4a", 0, 0, 0], ["Sn", "4b", 0, 0, 0.5], ["As", "8d", 0.2566, 0.25, 0.125]], "relaxed_in": "LAK", "starting_structure": "a calculated one from the Materials Project"}, "notes_on_the_results": {"notes": ["Sound, from the elastic constants by VASP's LAK: in a polycrystal 4.00 km/s lengthwise and 2.23 in shear, from a bulk modulus of 49.1 GPa, a shear modulus of 26.2 GPa and a density of 5.25 g/cm³. Its acoustic impedance is 21.0 MRayl.", "The three waves' speeds in km/s are 3.75, 2.57 and 2.55 along a; 3.64, 2.57 and 2.57 along c. Over all directions they range from 1.80 to 4.26.", "Debye temperature: 236 K, from a mean speed of 2.47 km/s, which is over the single crystal's directions and weights the slowest waves most.", "Cahill's model gives 0.47 W/(m K) at 300 K for the conductivity that its lattice would have as a glass, which is roughly the least that it could have.", "In LAK it is a metal, whose electrons carry and scatter heat, so Slack's estimate is left out."]}, "run_times": {"this_calculation": ["The learned potential PET-OMat, finite-difference Hessian to precondition DFT's relaxation, 4 runs (8 atoms): 7 to 8 s each on 4 vCPUs (AMD EPYC), summing to 30 s.", "VASP, LAK relaxation in a fixed cell for the elastic constants, 4 runs (8 atoms, 11×11×11 k-mesh): from 19 min (4 steps) to 60 min (5 steps) on 32 vCPUs (AMD EPYC), summing to 2.5 h.", "Together these used 80 vCPU-hours."]}}